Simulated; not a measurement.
{"series": "SiI3OCH3* → CH3O* + SiI3*, on the clean faces of conductors", "what_changes": "the face", "about": "These values are gathered from the members' own records, and the series may have further members that aren't given here. A pair of members is compared in the methods that have both. The methods disagree on it if two put it in opposite orders, each by more than any stated margin, and it's otherwise too close to tell if one is within that margin. Signs are counted likewise. A percentage is null where the mean size is within the margin. Agreement between methods doesn't show that they're right.", "quantities": [{"quantity": "the reaction's energy, in eV", "methods_and_checks": ["Plane-wave PAW DFT. rev-vdW-DF2 made the structures and vibrations, from starts that learned potentials proposed, and r²SCAN+rVV10, optB88-vdW and RPBE are single points on those structures. optB88-vdW is close kin to rev-vdW-DF2, so their agreement shows little, and RPBE has no dispersion, so it binds large fragments too weakly. A star marks what is adsorbed. Each fragment is alone in its cell on a clean face, where a film that grows is crowded and rough. Energies are electronic, with no zero-point energy unless they say so. Against 9 binding energies of H, O and small molecules on Ru, Rh and Ir, derived from measurements, the mean absolute error was 0.33 eV (29% of the mean size) in rev-vdW-DF2, 0.49 (43%) in r²SCAN+rVV10, 0.33 (29%) in optB88-vdW and 0.29 (25%) in RPBE. In rev-vdW-DF2, all of them were too strong. RPBE's error is mostly that of NH₃ and two alkanes, which it binds too weakly or not at all. In rev-vdW-DF2, 7 differences between them of over 0.2 eV (0.61 on average) were 25% off, and 100% had the right sign. So rev-vdW-DF2 missed our pass mark (0.2 eV and 25%, with differences under 50% off and 85% right in sign). Trends between faces are barely tested. No measured case had a halogen, a precursor or a large ligand, or was on Mo or a compound."], "members": [{"member": "HfSi(210)", "note": "SiI3OCH3* is taken as it lands from the gas, with no full bond from its Si to the slab. A form with one may be much lower, and may be the one in which it lands on another face. ", "rev-vdW-DF2": -0.63, "r²SCAN+rVV10": -0.55, "optB88-vdW": -0.64, "RPBE": -0.57}, {"member": "NbSi₂(10-12)", "note": "SiI3OCH3* is taken as it lands from the gas, with no full bond from its Si to the slab. A form with one may be much lower, and may be the one in which it lands on another face.", "rev-vdW-DF2": -1.29, "r²SCAN+rVV10": -1.24, "optB88-vdW": -1.21, "RPBE": -0.89}, {"member": "TaSi₂(10-12)", "note": "SiI3OCH3* is taken as it lands from the gas, with no full bond from its Si to the slab. A form with one may be much lower, and may be the one in which it lands on another face.", "rev-vdW-DF2": -1.29, "r²SCAN+rVV10": -1.26, "optB88-vdW": -1.2, "RPBE": -0.85}, {"member": "ZrSi₂(021)", "note": "SiI3OCH3* is taken as it lands from the gas, with no full bond from its Si to the slab. A form with one may be much lower, and may be the one in which it lands on another face.", "rev-vdW-DF2": -1.45, "r²SCAN+rVV10": -1.54, "optB88-vdW": -1.36, "RPBE": -0.86}]}, {"quantity": "the barrier, as the rise from the reactants to the highest of them, the top and the products, in eV"}]}